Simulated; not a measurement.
{"formula": "YbMgNiH4", "space_group": "P2_13", "property": "dielectric response", "method": {"name": "r²SCAN perturbation theory, at 0 K", "program": "dft", "known_error": "In our tests against measurements, in r²SCAN, electronic permittivities over 5, in transition metals' compounds, were typically 16% too high (12 crystals), and static ones over 40 were from 6 to 130% too high, the largest worst (8, mostly measured at room temperature)."}, "notes": ["In our tests on crystals that have gaps under 1.5 eV and no Pb or Bi, the electronic permittivity was up to 40% off.", "The indices and the reflectance, at normal incidence, hold well below the gap and above the vibrations, and the polarisability is by Clausius and Mossotti's relation.", "Tensors have x along a and y in the plane of a and b, and a Born tensor is that of the atom at its site's listed position, with a row for each direction of the field. An element's sites are numbered in the structure's order.", "The listed frequencies are harmonic, at Γ and transverse, with each degenerate set given once. Stability away from Γ wasn't calculated.", "The static permittivity is for a cell that keeps its shape, so it leaves out any part from a piezoelectric strain.", "The values leave out spin–orbit coupling.", "The remaining notes are on the crystal's structure and ground state.", "r²SCAN binds trivalent Yb too weakly, by about 0.6 eV for each Yb atom beyond its usual error, and divalent YbCl₂ by 0.4, in our tests against measurement.", "r²SCAN puts ytterbium's filled 4f states too high, so the real gap may be much wider than r²SCAN's.", "With spin–orbit coupling a gap in r²SCAN is usually too narrow, so it needn't be nearer the real one than the gap without."], "caution": "Some of these results are doubtful; see the notes after them.", "values": {"static_permittivity": 41.9, "electronic_permittivity": 11.0, "ionic_permittivity": 30.9, "refractive_index": 3.32, "principal_refractive_indices": [3.318, 3.318, 3.318], "birefringence": 0.0, "reflectance_below_the_gap": 0.288, "electronic_polarisability_Å3_per_formula_unit": 13.2, "static_permittivity_tensor": [[41.9, 0, 0], [0, 41.9, 0], [0, 0, 41.9]], "electronic_permittivity_tensor": [[11.0, 0, 0], [0, 11.0, 0], [0, 0, 11.0]], "born_charges_e": [{"site": "Yb", "mean": 2.24, "tensor": [[2.24, 0.01, -0.01], [-0.01, 2.24, 0.01], [0.01, -0.01, 2.24]]}, {"site": "Mg", "mean": 1.93, "tensor": [[1.93, -0.2, -0.14], [-0.14, 1.93, -0.2], [-0.2, -0.14, 1.93]]}, {"site": "Ni", "mean": -1.89, "tensor": [[-1.89, -0.09, -0.1], [-0.1, -1.89, -0.09], [-0.09, -0.1, -1.89]]}, {"site": "H1", "mean": -0.62, "tensor": [[-0.62, -0.15, -0.12], [-0.12, -0.62, -0.15], [-0.15, -0.12, -0.62]]}, {"site": "H2", "mean": -0.55, "tensor": [[-0.43, -0.08, 0.14], [-0.02, -0.5, 0], [0.22, -0.03, -0.72]]}], "infrared_active_frequencies_cm-1": [31, 85, 118, 149, 199, 220, 294, 317, 546, 556, 587, 769, 784, 819, 871, 884, 1495, 1527, 1553, 1587], "permittivity_that_each_adds": [24.1, 0.28, 3.44, 0.12, 0.12, 0.51, 1.01, 0.16, 0.01, 0.01, 0.31, 0.28, 0.05, 0.0, 0.01, 0.23, 0.14, 0.04, 0.02, 0.0], "other_optical_frequencies_cm-1": [26, 83, 126, 144, 180, 303, 571, 608, 778, 875, 887, 1508, 1519, 1611], "highest_polar_longitudinal_frequency_cm-1": 1587}, "structure": {"cell": {"a": 6.608}, "sites": [["Yb", "4a", 0.3501, 0.3501, 0.3501], ["Mg", "4a", 0.6585, 0.6585, 0.6585], ["Ni", "4a", 0.0444, 0.0444, 0.0444], ["H", "4a", 0.9069, 0.9069, 0.9069], ["H", "12b", 0.0604, 0.5584, 0.2408]], "relaxed_in": "r²SCAN", "starting_structure": "a calculated one from the Materials Project"}, "ground_state": {"method": "r²SCAN", "program": "dft", "energy_above_hull_meV_per_atom": 24, "magnetic_order": "none"}, "notes_on_the_results": {"notes": ["The least direct gap is only 0.77 eV in r²SCAN, whose gaps are usually too narrow, so the electronic permittivity and the figures that grow with it may be too large. In our tests r²SCAN's ε∞ was 7% above measurement in GaAs, but 29% in Cu₂O, whose band edge has d states.", "Of the 30.9 that the ions add to the mean permittivity, 24.1 comes from the vibration at 31 cm⁻¹ (kinetic energy 83% Yb and 14% Ni) and 3.44 from that at 118 cm⁻¹ (46% Yb and 43% Ni). The polar vibrations' mean frequency, weighted by what each adds and taken over inverse squares, is 35 cm⁻¹.", "The lowest optical vibration's kinetic energy is 99% Yb, and the highest one's 100% H."]}, "run_times": {"this_property": ["r²SCAN DFPT Γ-point phonons, permittivity and Born charges with their ground state (28 atoms, 128 k-points, 360-point k-mesh for the field's response in a reduced basis): 62 min on 16 vCPUs (Intel Xeon)."]}}